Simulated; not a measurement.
{"formula": "FeNb2Se6", "space_group": "C2/m", "property": "magnetic moments under pressure", "method": {"name": "r²SCAN+rVV10, from cells of slightly less and more volume with the shape and atoms relaxed, at 0 K", "program": "dft", "known_error": "In our tests of r²SCAN on three strongly magnetic metals, the net moment's fall with pressure was within 12% of the measured one in two of them, but three times too small in YFe₂, and in 29 crystals whose d ln m/d ln V was 1 or more, another meta-GGA found no magnetic order in half, and typically differed by a factor of two in the rest."}, "notes": ["Its molecules, chains or layers are only weakly bound to one another, so the modulus, and any slope per GPa, is rough.", "The remaining notes are on the crystal's structure and ground state.", "Without a U, r²SCAN+rVV10 can turn an insulating sulfide or selenide with moments into a metal, as r²SCAN did GaV₄S₈ in our tests, though most such metals had no gap in HSE06 either.", "r²SCAN+rVV10 can give a metal moments that are too large, or that the real one lacks, and can choose the wrong order."], "caution": "The crystal's structure or ground state is in some doubt; see the notes after the results.", "structure": {"cell": {"a": 12.761, "b": 3.402, "c": 10.389, "beta": 118.73}, "sites": [["Fe", "2a", 0, 0, 0], ["Nb", "4i", 0.3276, 0, 0.7169], ["Se", "4i", 0.0005, 0, 0.2302], ["Se", "4i", 0.2121, 0, 0.1206], ["Se", "4i", 0.3373, 0, 0.4593]], "relaxed_in": "r²SCAN+rVV10", "starting_structure": "a calculated one from the Alexandria database"}, "values": {"log_moment_slope_with_log_volume": 0.19, "hydrostatic_bulk_modulus_GPa": 32.1}, "ground_state": {"method": "r²SCAN+rVV10", "program": "dft", "energy_above_hull_meV_per_atom": 39, "magnetic_order": "antiferromagnetic", "kind_of_order_is_decided_in_this_method": false}, "notes_on_the_results": {"notes": ["With 2% less and more volume (steps of 0.02 in ln V), and the shape and atoms relaxed, in the same magnetic order, the pressure changes by +0.71 and −0.57 GPa, which is a bulk modulus of 32.1 GPa. Each 1% of volume changes a by 0.70%, b by 0.15% and c by 0.41%, and the angles too.", "The integral of the spin density's size, which is 0.37 μB per atom, changes by −0.40% when squeezed and by +0.38% when stretched, so d ln m/d ln V is 0.19.", "The remaining notes are on the crystal's structure and ground state.", "The magnetic order is undecided, since the lowest states are too close to rank with confidence."]}, "run_times": {"this_property": ["r²SCAN+rVV10 relaxation in a fixed cell, 9 runs (18 atoms, 225 k-points, spin-polarised): from 28 s (3 steps) to 2.9 min (5 steps) on 16 vCPUs, summing to 14 min."]}}